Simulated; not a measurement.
{"formula": "Na2NiTeO6", "space_group": "P-31c", "property": "band gap", "method": {"name": "HSE06, without phonons or spin–orbit coupling, but for the values that name the coupling", "program": "dft", "known_error": "In our tests on eight compounds of Cr, Fe, Co or Ni without moments, HSE06's gap was always wider than the measured one, by 0.5 to 2.3 eV, about as much as it lay above plain r²SCAN's."}, "notes": ["If this gap lies between the filled and the empty d levels of Ni, HSE06 may overstate it, since in pyrite it sets such levels over 1 eV farther apart than GW does (Zhang and Jiang, 2021, Front. Chem. 9, 747972).", "HSE06's band edges were sought on its k-mesh, at points where the ground state's bands lie at or near their edges, and where its own levels pointed to a narrower gap. So a place that symmetry doesn't fix is usually taken from those bands, and is only rough.", "Coordinates of k are in the reciprocal axes of the conventional cell."], "structure": {"cell": {"a": 5.051, "c": 10.466}, "sites": [["Na", "4f", "1/3", "2/3", 0.5324], ["Ni", "2c", "1/3", "2/3", 0.25], ["Te", "2a", 0, 0, 0.25], ["O", "12i", 0.051, 0.3422, 0.1479]], "relaxed_in": "r²SCAN+U (U = 2.4 eV on Ni)", "starting_structure": "a calculated one from the Open Quantum Materials Database"}, "values": {"band_gap_eV": 3.27, "gap_type": "indirect, but nearly direct", "valence_top_at": "M", "conduction_bottom_at": "near k = (0.66, −0.33, 0.24)", "least_direct_gap_eV": 3.29, "least_direct_gap_at": "near k = (0.66, −0.33, 0.24)", "band_gap_with_spin_orbit_eV": 3.26}, "ground_state": {"method": "r²SCAN+U", "program": "dft", "energy_above_hull_meV_per_atom": 10, "band_gap_eV": 2.01, "band_gap_with_spin_orbit_eV": 2.01, "magnetic_order": "none"}, "notes_on_the_results": {"notes": ["The gap with spin–orbit coupling is HSE06's, less the 0.01 eV that the coupling takes from the gap in r²SCAN on this structure."]}, "run_times": {"this_property": ["HSE06 single point with band energies (20 atoms, 48 k-points, bands at 3 k-points): 38 s on 16 vCPUs (Intel Xeon).", "r²SCAN single point, 2 runs (20 atoms): 9 s (48 k-points) and 19 s (256 k-points) on 4 vCPUs (Intel Xeon).", "r²SCAN single point with band energies, 2 runs (20 atoms, 48 k-points): 18 s (bands at 35 k-points) and 19 s (bands at 14 k-points) on 4 vCPUs (Intel Xeon).", "r²SCAN single point with band energies (20 atoms, 48 k-points, bands at 63 k-points): 9 s on 16 vCPUs (Intel Xeon).", "r²SCAN+SOC single point with band energies (20 atoms, 48 k-points, with a search for the band edges over many further k-points): 16 s on 16 vCPUs (Intel Xeon).", "Together these used 21 vCPU-minutes.", "Of these, the runs added for a hybrid functional (methods run: HSE06) used 10 vCPU-minutes.", "Of these, the runs added for a study of the band edges with spin–orbit coupling (methods run: r²SCAN, r²SCAN+SOC) used 11 vCPU-minutes.", "A calculation may also rest on runs that weren't added for it."]}}